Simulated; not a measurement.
{"formula": "ZrPd6Au", "space_group": "P4/mmm", "property": "Mössbauer parameters", "of": {"nucleus": "197Au"}, "method": {"name": "r²SCAN", "program": "dft", "known_error": "Those of linear gold(I) were 11 to 38% too small, and those of square-planar gold(III) up to 1.9 mm/s off, most of all where the measured one is near zero."}, "notes": ["Spin–orbit coupling is left out, which can move the gradients at and beside Au. In our tests it moved some heavy elements' by next to nothing, and Bi's in Bi₂Se₃ by over half."], "values": {"sites": {"Au": {"isomer_shift_mm_per_s": null, "quadrupole_splitting_mm_per_s": 0.17, "Vzz_1e21_V_per_m2": 1.62, "asymmetry": 0, "Vzz_axis": "along c"}}}, "structure": {"cell": {"a": 5.617, "c": 4.005}, "sites": [["Zr", "1a", 0, 0, 0], ["Pd", "2f", 0, 0.5, 0], ["Pd", "4k", 0.248, 0.248, 0.5], ["Au", "1c", 0.5, 0.5, 0]], "relaxed_in": "r²SCAN", "starting_structure": "a calculated one from the Alexandria database"}, "ground_state": {"method": "r²SCAN", "program": "dft", "energy_above_hull_meV_per_atom": 1, "magnetic_order": "none"}, "notes_on_the_results": {"notes": ["The parameters are for atoms at rest. Velocities are for the γ ray of 77.3 keV. The splitting has the sign of eQVzz, for the ground level's tabulated quadrupole moment Q of +547 mb (Stone, IAEA, INDC(NDS)-0833, 2021).", "At Au the isomer shift comes out as +1.56 mm/s.", "By Löwdin's projections in the DFT code, Au's d orbitals hold 9.71 electrons, and dxy + dx²−y² − (dxz + dyz)/2 − dz² is −0.05, with z along the axis of Vzz. These counts move charge from anions to cations, so they compare only between sites with like neighbours, and to about 0.03 electron. A positive imbalance makes Vzz more positive, but uneven p orbitals, which aren't counted, often outweigh it.", "The isomer shift is against a source in Pt, from the density at the nucleus by a straight line that is fitted to the measured shifts of 12 sites. It misses those by nearly a fifth of their range, so the shift isn't given as a value."]}, "run_times": {"this_property": ["r²SCAN single point with electric field gradients (8 atoms, 3,146 k-points): 2.4 min on 4 vCPUs (Intel Xeon).", "r²SCAN single point with electric field gradients on a coarser k-mesh as a check (8 atoms, 1,408 k-points): 23 s on 4 vCPUs (Intel Xeon).", "r²SCAN single point (8 atoms, 686 k-points): 28 s on 4 vCPUs (AMD EPYC).", "Together these used 13 vCPU-minutes."]}}